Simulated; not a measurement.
{"formula": "AgAsS2", "space_group": "Cc", "property": "electric field gradients and quadrupole couplings", "method": {"name": "r²SCAN", "program": "dft", "known_error": "In our tests on 74 crystals, 83 quadrupole couplings of various elements lay typically 10% from the measured ones, and within 25% four times in five, though small ones can be far off."}, "notes": ["The gradients are for atoms at rest. Vzz is the tensor's principal value of largest size. A coupling is the size of eQVzz/h, for the isotope's tabulated quadrupole moment Q (Stone, IAEA, INDC(NDS)-0833, 2021). A site's number counts its element's sites in the structure's order.", "The remaining notes are on the crystal's structure and ground state.", "r²SCAN puts Cu's and Ag's filled d levels too high, so such a compound's gap is typically 0.6 to 1.1 eV too narrow, and can close."], "caution": "Some of these results are doubtful; see the notes after them.", "structure": {"cell": {"a": 7.838, "b": 7.603, "c": 6.337, "beta": 115.27}, "sites": [["Ag", "4a", 0, 0.1223, 0], ["As", "4a", 0.0036, 0.3744, 0.5132], ["S", "4a", 0.3304, 0.3427, 0.0483], ["S", "4a", 0.3437, 0.0998, 0.6035]], "relaxed_in": "r²SCAN", "starting_structure": "a calculated one from the Alexandria database"}, "values": {"sites": {"Ag": {"Vzz_1e21_V_per_m2": -4.18, "asymmetry": 1.0}, "As": {"Vzz_1e21_V_per_m2": -19.0, "asymmetry": 0.3, "Vzz_axis": "at 35° to its shortest bond (to S)", "isotope": "75As", "quadrupole_coupling_size_MHz": 143, "highest_NQR_line_MHz": 72.4}, "S1": {"Vzz_1e21_V_per_m2": 14.1, "asymmetry": 0.16, "isotope": "33S", "quadrupole_coupling_size_MHz": 23.7, "highest_NQR_line_MHz": 11.9}, "S2": {"Vzz_1e21_V_per_m2": -11.9, "asymmetry": 0.68, "isotope": "33S", "quadrupole_coupling_size_MHz": 20.0, "highest_NQR_line_MHz": 10.7}}}, "ground_state": {"method": "r²SCAN", "program": "dft", "energy_above_hull_meV_per_atom": 27, "magnetic_order": "none"}, "notes_on_the_results": {"notes": ["By Löwdin's projections, As's p orbital along the axis of Vzz holds 1.06 electrons, and the two across it 0.83 each on average. These counts move charge from anions to cations, so they compare only between sites with like neighbours, and to about 0.03 electron. In our tests such counts followed large changes of a gradient, but not always those of about 10%.", "Where the asymmetry is near 1, Vzz's sign and axis say little.", "The remaining notes are on the crystal's structure and ground state.", "The crystal's relaxation began in space group P1 with 8 atoms in the primitive cell, and ended within 0.03 Å of the higher symmetry of space group Cc.", "The crystal lies 27 meV per atom above another structure of this formula, a measured one (COD 9008166) in space group R-3."]}, "run_times": {"this_property": ["r²SCAN single point with electric field gradients (8 atoms, 245 k-points): 9 s on 16 vCPUs (AMD EPYC).", "r²SCAN single point (8 atoms, 245 k-points): 8 s on 16 vCPUs (AMD EPYC).", "Together these used 4.5 vCPU-minutes."]}}